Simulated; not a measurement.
{"material": "amorphous Si₆₁B₃₉ oxide", "family": "silicate glasses and oxynitrides", "design": {"base": "B", "second": "Si", "second_percent": 61, "third": null, "third_percent": 0, "fourth": null, "fourth_percent": 0, "nitrogen": 0}, "nominal_atomic_percent": {"B": 13.9, "O": 64.35, "Si": 21.75}, "method": "The learned potential PET-MAD-S 1.6 cooled 6 melts of about 101 atoms (starting temperature 4300 to 4500 K) at 120 K/ps, with its pressure corrected to DFT's, to 45% of their starting temperature, and then to 300 K in a few ps. r²SCAN+rVV10 then relaxed each glass's atoms and volume at 0 K. Springs kept the hot anions from pairing. So fast a quench leaves more disorder than a real glass has, and the composition may really crystallise or unmix. VASP then calculated the cells in r²SCAN+rVV10 at one k-point, without spin. A cell counts as relaxed if no force is over 0.15 eV/Å. A learned potential proposes how the ions follow a strain or a field, and directions in which it slides are pinned. That can leave one cell's modulus a fifth too high. The moduli are Voigt's averages, an upper bound. Neighbours are counted within 1.32 times the cation's usual distance to its three nearest anions, and their means are over the cations. The mean bond length averages each kind of bond's median. The formation energy is from the elements' crystals and molecules, whose runs had their own cutoff and k-meshes, with no correction. The electrons' responses are plain r²SCAN's. The spectrum is of independent electrons on a finer mesh, with the empty bands raised by HSE06's shift. Tauc's line is fitted where α is 30,000 to 200,000 per cm, and no gap is given where it ends well below the cells' lowest transitions. The index is at 633 nm, from ε∞ in a finite field, with that spectrum's dispersion.", "check_against_measurements": {"summary": "Against measurements on dense films and bulk glasses of oxides and oxynitrides, this method's mean error, and its root-mean-square error in a change, were: density 1% low and 5% (45 cases); Young's modulus 18% low and 21% (29 cases); index 1% high and 3% (34 cases); dielectric constant κ 3% low and 37% (76 cases); Tauc gap 13% low and 23% (31 cases, and 1 with no value). Over amorphous materials of all sorts, they were 1% high and 2% for 50 bond lengths, and 1% high and 13% for 53 coordination numbers. No formation energy or thermal conductivity was compared.", "properties": {"density": {"bar": "met", "least_change_taken_as_resolved": "12%"}, "Young's modulus": {"bar": "missed, with an error in a change of 21% (23% among films), against a bar of 11% and 64% for predicting no change", "least_change_taken_as_resolved": "26%"}, "refractive index": {"bar": "missed, with an error in a change of 4.1% among films, against a bar of 3.5% and 19% for predicting no change", "least_change_taken_as_resolved": "7%"}, "dielectric constant κ": {"bar": "missed, with an error in a change of 37% (45% among films), against a bar of 15% and 90% for predicting no change", "least_change_taken_as_resolved": "57%"}, "Tauc gap": {"bar": "missed, with an error in a change of 23%, against a bar of 9% and 39% for predicting no change", "least_change_taken_as_resolved": "26%"}, "mean bond length": {"bar": "missed, with an error in a change of 2.7% among films, against a bar of 2% and 22% for predicting no change", "least_change_taken_as_resolved": "4%"}, "mean coordination number": {"bar": "missed, with an error in a change of 13% (15% among films), against a bar of 10% and 69% for predicting no change", "least_change_taken_as_resolved": "17%"}}}, "density_g_per_cm3": {"mean": 2.114, "standard_error": 0.029, "cells": 6}, "youngs_modulus_gpa": {"mean": 46.713, "standard_error": 1.58, "cells": 6}, "refractive_index": {"mean": 1.474, "standard_error": 0.004, "cells": 4}, "static_dielectric_constant": {"mean": 3.746, "standard_error": 0.025, "cells": 4}, "tauc_gap_ev": {"mean": 8.436, "standard_error": 0.046, "cells": 4}, "mean_coordination": {"mean": 3.602, "standard_error": 0.009, "cells": 6}, "mean_bond_length_angstrom": {"mean": 1.537, "standard_error": 0.001, "cells": 6}, "formation_energy_ev_per_atom": {"mean": -2.816, "standard_error": 0.007, "cells": 6}, "reuss_lower_bound_on_youngs_modulus_gpa": 37.048, "neighbours": {"B": {"O": {"number": 2.976, "median_distance_angstrom": 1.367}}, "O": {"B": {"number": 0.641, "median_distance_angstrom": 1.367}, "Si": {"number": 1.354, "median_distance_angstrom": 1.617}}, "Si": {"O": {"number": 4.0, "median_distance_angstrom": 1.617}}}, "spectrum": {"note": "Near and below the gap it includes the defect states that so fast a quench leaves.", "photon_energy_ev": [7.4, 7.9, 8.4, 8.9, 9.4, 9.9, 10.4, 10.9, 11.4], "epsilon_2": [0.0, 0.003, 0.026, 0.138, 0.56, 1.184, 1.526, 1.621, 1.833]}, "notes_on_the_results": {"remarks": ["HSE06's highest filled and lowest empty levels at Γ, which may be a defect's, lie 7.48, 7.41, 7.58, 7.45 eV apart in the cells. It puts the six levels on each side of the gap 1.17 eV further apart, on average, than r²SCAN does.", "Tauc's line is fitted to the cells' mean r²SCAN spectrum of independent electrons, raised by that much, where α is 30,000 to 200,000 cm⁻¹. α first reaches 10,000 cm⁻¹ at 8.55 eV and 100,000 cm⁻¹ at 9.25 eV.", "The cells' own indices are 1.479, 1.471, 1.484, 1.464, and those cells' mean density is 2.152 g/cm³."]}, "run_times": ["melt and quench on the learned potential PET-MAD-S 1.6 (with VASP's single points, to correct its pressure), 6 runs (101 atoms): 6,829 to 8,253 s each on 4 vCPUs (AMD EPYC).", "r²SCAN+rVV10 relaxation in VASP, 6 runs (101 atoms): 195 to 372 s each on 16 vCPUs (AMD EPYC, Intel Xeon).", "r²SCAN response to a field in VASP, 4 runs (101 atoms): 624 to 1,955 s each on 16 vCPUs (AMD EPYC, Intel Xeon).", "r²SCAN response to a field in VASP (again, by damped steps, as the Born charges had missed their sum rule), 3 runs (101 atoms): 1,307 to 2,708 s each on 16 vCPUs (AMD EPYC).", "r²SCAN+rVV10 force constants in VASP, 4 runs (101 atoms): 436 to 773 s each on 16 vCPUs (AMD EPYC, Intel Xeon).", "r²SCAN+rVV10 elastic constants in VASP, 6 runs (101 atoms): 691 to 1,193 s each on 16 vCPUs (AMD EPYC).", "HSE06 levels in VASP, 4 runs (101 atoms): 136 to 221 s each on 16 vCPUs (AMD EPYC).", "r²SCAN optical spectrum in VASP, 4 runs (101 atoms): 351 to 750 s each on 16 vCPUs (AMD EPYC, Intel Xeon)."]}